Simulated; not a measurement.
{"material": "amorphous Ge₂Nd₂O₇ on 4H-SiC", "family": "amorphous insulators on GaN and silicon carbide", "design": {"channel": "4H-SiC", "host": "Ge", "guest": "Nd", "share": 0.5, "nitrogen": 0}, "what": "one periodic stack of amorphous Ge₂Nd₂O₇ and 4H-SiC(0001), with two interfaces", "formula": "Nd18C120Ge18H24O75Si120", "method": "Quenched from the melt with the learned potential PET-MAD, and partly relaxed in r²SCAN (our DFT code) with the channel's inner planes held. The barriers use this stack's line-up, HSE06 edges for the channel, and dielectric-dependent PBE0 edges for the vibrating glass. The channel is two mirrored halves, whose backs are capped with hydrogen and face each other across a gap.", "check_against_measurements": {"summary": "Barriers for holes were compared with 18 photoemission values from three groups, mostly of simple oxides on GaN. A change of insulator within one group's values was 0.63 eV off, against 1.03 eV for predicting no change, but among the metal oxides alone it was hardly better than predicting no change. Barriers for electrons failed the same check (1.6 eV off, no better than no change), and oxynitrides, the interface's own dipole and the other properties are unchecked.", "properties": {"barrier for holes": {"bar": "missed, with an error in a change of 0.63 eV, where 0.5 was allowed and predicting no change gives 1.03", "least_change_taken_as_resolved": "0.65 eV"}}, "failed": {"barrier for electrons": "an error in a change of 1.63 eV, against a bar of 0.50 and 1.60 for predicting no change"}}, "known_limit": "Against 12 measured cases on GaN and SiC, ten of this method's conduction edges were within about 0.8 eV, as often high as low. MgO's was about 3 eV too low, and that of an oxide of Al and Ti 1.5 eV too high. So a change in the barrier for electrons between insulators was no better than predicting none. Where our DFT code holds a lanthanide's 4f shell in the core, it uses pslibrary's PAW files with an added f projector. That projector was set by agreement with VASP, so a repeat in VASP isn't wholly independent.", "caveats": ["The learned potential treated Nd as La. DFT has Nd with its 4f shell in the core, so the edges leave out any 4f levels.", "By our own rule, a cell is partly crystallised if its cations' strongest Bragg peak is over half a perfect crystal's. Glassy ones have 0.15 to 0.4 of it, and some lie between.", "The hybrid's gaps of these glasses can miss those of real films by about 2 eV either way. Silica's is 9.9 eV against a measured 8.9 (Afanas'ev and Stesmans, 2000), and MgO's barriers on GaN are 2.3 eV for holes and 0.1 for electrons, against a measured 1.2 and 2.8 (Supardan and colleagues, 2019)."], "quench_ps": 14.4, "partly_crystallised": false, "strongest_bragg_peak_of_the_cations": 0.221, "barriers_ev": {"electrons": null, "holes": null}, "r2scan_gap_at_one_k_point_ev": 0.053, "largest_force_left_ev_angstrom": 0.121, "structure_from_learned_potential": {"lattice_angstrom": [[9.228, 5.328, 0.0], [-9.228, 5.328, 0.0], [0.0, 0.0, 45.927]], "sites_fractional": [["Si", 0.0006, 0.504, 0.5988], ["Si", 0.1692, 0.8389, 0.5979], ["Si", 0.9978, 0.9974, 0.5955], ["Si", 0.1616, 0.3289, 0.6004], ["Si", 0.3282, 0.6667, 0.5977], ["Si", 0.3397, 0.1717, 0.5986], ["Si", 0.4998, 0.5005, 0.5973], ["Si", 0.6658, 0.8325, 0.5956], ["Si", 0.5049, 0.0008, 0.5983], ["Si", 0.67, 0.3344, 0.597], ["Si", 0.835, 0.6698, 0.5974], ["Si", 0.8301, 0.165, 0.5954], ["C", 0.1647, 0.6691, 0.5835], ["C", 0.3382, 0.0032, 0.5844], ["C", 0.1676, 0.1665, 0.5844], ["C", 0.3295, 0.4977, 0.5846], ["C", 0.4988, 0.8321, 0.5833], ["C", 0.5029, 0.3359, 0.5831], ["C", 0.6676, 0.6671, 0.583], ["C", 0.8322, 0.9994, 0.582], ["C", 0.6658, 0.1666, 0.5823], ["C", 0.8353, 0.5034, 0.5837], ["C", 0.0008, 0.8333, 0.5825], ["C", 0.9992, 0.3348, 0.5844], ["Si", 0.1659, 0.667, 0.5425], ["Si", 0.3345, 0.0007, 0.5428], ["Si", 0.1673, 0.1672, 0.5428], ["Si", 0.332, 0.499, 0.5429], ["Si", 0.4994, 0.8331, 0.5422], ["Si", 0.5002, 0.3336, 0.5423], ["Si", 0.6668, 0.6665, 0.542], ["Si", 0.833, 0.9998, 0.5414], ["Si", 0.6659, 0.1664, 0.5418], ["Si", 0.834, 0.5009, 0.5424], ["Si", 0.0002, 0.8329, 0.5419], ["Si", 0.0005, 0.3342, 0.5427], ["C", 0.1667, 0.5, 0.5283], ["C", 0.3333, 0.8333, 0.5283], ["C", 0.1667, 1.0, 0.5283], ["C", 0.3333, 0.3333, 0.5283], ["C", 0.5, 0.6667, 0.5283], ["C", 0.5, 0.1667, 0.5283], ["C", 0.6667, 0.5, 0.5283], ["C", 0.8333, 0.8333, 0.5283], ["C", 0.6667, 1.0, 0.5283], ["C", 0.8333, 0.3333, 0.5283], ["C", 0.0, 0.6667, 0.5283], ["C", 0.0, 0.1667, 0.5283], ["Si", 0.1667, 0.5, 0.487], ["Si", 0.3333, 0.8333, 0.487], ["Si", 0.1667, 1.0, 0.487], ["Si", 0.3333, 0.3333, 0.487], ["Si", 0.5, 0.6667, 0.487], ["Si", 0.5, 0.1667, 0.487], ["Si", 0.6667, 0.5, 0.487], ["Si", 0.8333, 0.8333, 0.487], ["Si", 0.6667, 1.0, 0.487], ["Si", 0.8333, 0.3333, 0.487], ["Si", 0.0, 0.6667, 0.487], ["Si", 0.0, 0.1667, 0.487], ["C", 0.1667, 0.6667, 0.4733], ["C", 0.3333, 0.0, 0.4733], ["C", 0.1667, 0.1667, 0.4733], ["C", 0.3333, 0.5, 0.4733], ["C", 0.5, 0.8333, 0.4733], ["C", 0.5, 0.3333, 0.4733], ["C", 0.6667, 0.6667, 0.4733], ["C", 0.8333, 0.0, 0.4733], ["C", 0.6667, 0.1667, 0.4733], ["C", 0.8333, 0.5, 0.4733], ["C", 0.0, 0.8333, 0.4733], ["C", 0.0, 0.3333, 0.4733], ["Si", 0.1667, 0.6667, 0.4322], ["Si", 0.3333, 0.0, 0.4322], ["Si", 0.1667, 0.1667, 0.4322], ["Si", 0.3333, 0.5, 0.4322], ["Si", 0.5, 0.8333, 0.4322], ["Si", 0.5, 0.3333, 0.4322], ["Si", 0.6667, 0.6667, 0.4322], ["Si", 0.8333, 0.0, 0.4322], ["Si", 0.6667, 0.1667, 0.4322], ["Si", 0.8333, 0.5, 0.4322], ["Si", 0.0, 0.8333, 0.4322], ["Si", 0.0, 0.3333, 0.4322], ["C", 1.0, 0.5, 0.4186], ["C", 0.1667, 0.8333, 0.4186], ["C", 0.0, 0.0, 0.4186], ["C", 0.1667, 0.3333, 0.4186], ["C", 0.3333, 0.6667, 0.4186], ["C", 0.3333, 0.1667, 0.4186], ["C", 0.5, 0.5, 0.4186], ["C", 0.6667, 0.8333, 0.4186], ["C", 0.5, 1.0, 0.4186], ["C", 0.6667, 0.3333, 0.4186], ["C", 0.8333, 0.6667, 0.4186], ["C", 0.8333, 0.1667, 0.4186], ["Si", 1.0, 0.5, 0.3774], ["Si", 0.1667, 0.8333, 0.3774], ["Si", 0.0, 0.0, 0.3774], ["Si", 0.1667, 0.3333, 0.3774], ["Si", 0.3333, 0.6667, 0.3774], ["Si", 0.3333, 0.1667, 0.3774], ["Si", 0.5, 0.5, 0.3774], ["Si", 0.6667, 0.8333, 0.3774], ["Si", 0.5, 1.0, 0.3774], ["Si", 0.6667, 0.3333, 0.3774], ["Si", 0.8333, 0.6667, 0.3774], ["Si", 0.8333, 0.1667, 0.3774], ["C", 0.1667, 0.6667, 0.3637], ["C", 0.3333, 0.0, 0.3637], ["C", 0.1667, 0.1667, 0.3637], ["C", 0.3333, 0.5, 0.3637], ["C", 0.5, 0.8333, 0.3637], ["C", 0.5, 0.3333, 0.3637], ["C", 0.6667, 0.6667, 0.3637], ["C", 0.8333, 0.0, 0.3637], ["C", 0.6667, 0.1667, 0.3637], ["C", 0.8333, 0.5, 0.3637], ["C", 0.0, 0.8333, 0.3637], ["C", 0.0, 0.3333, 0.3637], ["H", 0.1667, 0.6667, 0.3404], ["H", 0.3333, 0.0, 0.3404], ["H", 0.1667, 0.1667, 0.3404], ["H", 0.3333, 0.5, 0.3404], ["H", 0.5, 0.8333, 0.3404], ["H", 0.5, 0.3333, 0.3404], ["H", 0.6667, 0.6667, 0.3404], ["H", 0.8333, 0.0, 0.3404], ["H", 0.6667, 0.1667, 0.3404], ["H", 0.8333, 0.5, 0.3404], ["H", 0.0, 0.8333, 0.3404], ["H", 0.0, 0.3333, 0.3404], ["Si", 0.9959, 0.4998, 0.0017], ["Si", 0.1668, 0.8366, 0.9981], ["Si", 0.9939, 0.9975, 0.0], ["Si", 0.1651, 0.3319, 0.0012], ["Si", 0.3285, 0.665, 0.0009], ["Si", 0.3333, 0.1679, 0.9998], ["Si", 0.5015, 0.5037, 0.9993], ["Si", 0.6662, 0.8328, 0.0009], ["Si", 0.4993, 0.0015, 0.999], ["Si", 0.6653, 0.3337, 0.999], ["Si", 0.8351, 0.6686, 0.9992], ["Si", 0.8319, 0.1645, 0.0005], ["C", 0.1643, 0.6679, 0.0139], ["C", 0.3332, 0.0016, 0.0134], ["C", 0.1643, 0.1653, 0.0133], ["C", 0.3324, 0.5, 0.0139], ["C", 0.4969, 0.8316, 0.0132], ["C", 0.4991, 0.3354, 0.0132], ["C", 0.667, 0.667, 0.0139], ["C", 0.8307, 0.9997, 0.0149], ["C", 0.6666, 0.1671, 0.0135], ["C", 0.8309, 0.5, 0.0139], ["C", 0.001, 0.8352, 0.0137], ["C", 0.9982, 0.3324, 0.0143], ["Si", 0.1663, 0.6675, 0.0548], ["Si", 0.3331, 0.0002, 0.0543], ["Si", 0.1662, 0.166, 0.0546], ["Si", 0.3335, 0.5002, 0.0549], ["Si", 0.4993, 0.8331, 0.0545], ["Si", 0.5001, 0.3338, 0.0544], ["Si", 0.6669, 0.6666, 0.0546], ["Si", 0.8329, 0.9998, 0.0552], ["Si", 0.6665, 0.1667, 0.0545], ["Si", 0.8327, 0.5, 0.0547], ["Si", 0.0005, 0.8337, 0.0544], ["Si", 0.9993, 0.3329, 0.0551], ["C", 0.1667, 0.5, 0.0684], ["C", 0.3333, 0.8333, 0.0684], ["C", 0.1667, 1.0, 0.0684], ["C", 0.3333, 0.3333, 0.0684], ["C", 0.5, 0.6667, 0.0684], ["C", 0.5, 0.1667, 0.0684], ["C", 0.6667, 0.5, 0.0684], ["C", 0.8333, 0.8333, 0.0684], ["C", 0.6667, 1.0, 0.0684], ["C", 0.8333, 0.3333, 0.0684], ["C", 0.0, 0.6667, 0.0684], ["C", 0.0, 0.1667, 0.0684], ["Si", 0.1667, 0.5, 0.1096], ["Si", 0.3333, 0.8333, 0.1096], ["Si", 0.1667, 1.0, 0.1096], ["Si", 0.3333, 0.3333, 0.1096], ["Si", 0.5, 0.6667, 0.1096], ["Si", 0.5, 0.1667, 0.1096], ["Si", 0.6667, 0.5, 0.1096], ["Si", 0.8333, 0.8333, 0.1096], ["Si", 0.6667, 1.0, 0.1096], ["Si", 0.8333, 0.3333, 0.1096], ["Si", 0.0, 0.6667, 0.1096], ["Si", 0.0, 0.1667, 0.1096], ["C", 0.1667, 0.6667, 0.1234], ["C", 0.3333, 0.0, 0.1234], ["C", 0.1667, 0.1667, 0.1234], ["C", 0.3333, 0.5, 0.1234], ["C", 0.5, 0.8333, 0.1234], ["C", 0.5, 0.3333, 0.1234], ["C", 0.6667, 0.6667, 0.1234], ["C", 0.8333, 0.0, 0.1234], ["C", 0.6667, 0.1667, 0.1234], ["C", 0.8333, 0.5, 0.1234], ["C", 0.0, 0.8333, 0.1234], ["C", 0.0, 0.3333, 0.1234], ["Si", 0.1667, 0.6667, 0.1645], ["Si", 0.3333, 0.0, 0.1645], ["Si", 0.1667, 0.1667, 0.1645], ["Si", 0.3333, 0.5, 0.1645], ["Si", 0.5, 0.8333, 0.1645], ["Si", 0.5, 0.3333, 0.1645], ["Si", 0.6667, 0.6667, 0.1645], ["Si", 0.8333, 0.0, 0.1645], ["Si", 0.6667, 0.1667, 0.1645], ["Si", 0.8333, 0.5, 0.1645], ["Si", 0.0, 0.8333, 0.1645], ["Si", 0.0, 0.3333, 0.1645], ["C", 1.0, 0.5, 0.1781], ["C", 0.1667, 0.8333, 0.1781], ["C", 0.0, 0.0, 0.1781], ["C", 0.1667, 0.3333, 0.1781], ["C", 0.3333, 0.6667, 0.1781], ["C", 0.3333, 0.1667, 0.1781], ["C", 0.5, 0.5, 0.1781], ["C", 0.6667, 0.8333, 0.1781], ["C", 0.5, 1.0, 0.1781], ["C", 0.6667, 0.3333, 0.1781], ["C", 0.8333, 0.6667, 0.1781], ["C", 0.8333, 0.1667, 0.1781], ["Si", 1.0, 0.5, 0.2193], ["Si", 0.1667, 0.8333, 0.2193], ["Si", 0.0, 0.0, 0.2193], ["Si", 0.1667, 0.3333, 0.2193], ["Si", 0.3333, 0.6667, 0.2193], ["Si", 0.3333, 0.1667, 0.2193], ["Si", 0.5, 0.5, 0.2193], ["Si", 0.6667, 0.8333, 0.2193], ["Si", 0.5, 1.0, 0.2193], ["Si", 0.6667, 0.3333, 0.2193], ["Si", 0.8333, 0.6667, 0.2193], ["Si", 0.8333, 0.1667, 0.2193], ["C", 0.1667, 0.6667, 0.233], ["C", 0.3333, 0.0, 0.233], ["C", 0.1667, 0.1667, 0.233], ["C", 0.3333, 0.5, 0.233], ["C", 0.5, 0.8333, 0.233], ["C", 0.5, 0.3333, 0.233], ["C", 0.6667, 0.6667, 0.233], ["C", 0.8333, 0.0, 0.233], ["C", 0.6667, 0.1667, 0.233], ["C", 0.8333, 0.5, 0.233], ["C", 0.0, 0.8333, 0.233], ["C", 0.0, 0.3333, 0.233], ["H", 0.1667, 0.6667, 0.2563], ["H", 0.3333, 0.0, 0.2563], ["H", 0.1667, 0.1667, 0.2563], ["H", 0.3333, 0.5, 0.2563], ["H", 0.5, 0.8333, 0.2563], ["H", 0.5, 0.3333, 0.2563], ["H", 0.6667, 0.6667, 0.2563], ["H", 0.8333, 0.0, 0.2563], ["H", 0.6667, 0.1667, 0.2563], ["H", 0.8333, 0.5, 0.2563], ["H", 0.0, 0.8333, 0.2563], ["H", 0.0, 0.3333, 0.2563], ["Nd", 0.6908, 0.8494, 0.8789], ["Ge", 0.15, 0.4884, 0.9509], ["O", 0.6827, 0.3365, 0.6319], ["O", 0.4661, 0.1371, 0.9121], ["O", 0.3067, 0.6483, 0.9644], ["O", 0.5612, 0.8847, 0.6845], ["O", 0.4469, 0.1603, 0.7572], ["O", 0.3171, 0.6699, 0.6326], ["O", 0.8443, 0.6741, 0.9647], ["O", 0.4389, 0.1958, 0.6971], ["O", 0.2897, 0.4334, 0.8167], ["Ge", 0.9983, 0.7722, 0.8421], ["O", 0.1232, 0.4521, 0.9147], ["Nd", 0.5074, 0.0256, 0.7159], ["O", 0.8671, 0.1464, 0.8708], ["O", 0.2498, 0.7969, 0.7119], ["Ge", 0.8049, 0.9874, 0.9448], ["O", 0.6726, 0.9964, 0.9196], ["O", 0.9524, 0.044, 0.7559], ["O", 0.8699, 0.7192, 0.8131], ["O", 0.5005, 0.5153, 0.9642], ["O", 0.8985, 0.7865, 0.8708], ["Nd", 0.491, 0.6547, 0.7708], ["O", 0.4052, 0.7509, 0.8124], ["O", 0.831, 0.0002, 0.6716], ["O", 0.4334, 0.6723, 0.7241], ["O", 0.9823, 0.9804, 0.6309], ["Ge", 0.492, 0.9175, 0.8299], ["O", 0.3524, 0.3918, 0.6857], ["O", 0.4786, 0.0669, 0.818], ["Ge", 0.6729, 0.0166, 0.6565], ["O", 0.5638, 0.6127, 0.8535], ["O", 0.0525, 0.8489, 0.7646], ["O", 0.1937, 0.0794, 0.9078], ["O", 0.116, 0.4632, 0.8613], ["O", 0.1398, 0.309, 0.6358], ["O", 0.7471, 0.272, 0.7481], ["O", 0.8898, 0.9649, 0.9135], ["Nd", 0.7188, 0.2416, 0.9252], ["Nd", 0.592, 0.4047, 0.6668], ["Ge", 0.0589, 0.5507, 0.8865], ["O", 0.839, 0.6839, 0.6337], ["O", 0.1782, 0.1811, 0.8486], ["Nd", 0.4485, 0.6434, 0.6666], ["O", 0.1681, 0.8515, 0.6332], ["Ge", 0.1298, 0.2247, 0.8136], ["O", 0.6315, 0.9465, 0.752], ["O", 0.6723, 0.8354, 0.632], ["O", 0.1797, 0.8783, 0.8365], ["O", 0.9803, 0.5978, 0.8496], ["Ge", 0.8325, 0.8354, 0.6543], ["Nd", 0.7233, 0.5029, 0.8689], ["O", 0.8357, 0.1538, 0.9642], ["Nd", 0.947, 0.3162, 0.6681], ["Ge", 0.3514, 0.1917, 0.9275], ["O", 0.8262, 0.2971, 0.815], ["Ge", 0.2257, 0.3705, 0.712], ["O", 0.3524, 0.1873, 0.6338], ["O", 0.69, 0.0043, 0.8276], ["O", 0.7403, 0.739, 0.7597], ["O", 0.9996, 0.491, 0.9658], ["Nd", 0.8146, 0.1282, 0.7758], ["O", 0.3243, 0.3694, 0.7437], ["O", 0.5246, 0.9987, 0.6338], ["Ge", 0.7672, 0.187, 0.8463], ["O", 0.1567, 0.7238, 0.9022], ["Nd", 0.1464, 0.5621, 0.8151], ["O", 0.2192, 0.6018, 0.7648], ["Nd", 0.3501, 0.0909, 0.8595], ["O", 0.8835, 0.4757, 0.902], ["O", 0.2121, 0.0962, 0.7278], ["O", 0.3268, 0.1742, 0.9647], ["O", 0.5558, 0.5, 0.7959], ["O", 0.6718, 0.8391, 0.9654], ["Ge", 0.8758, 0.7162, 0.7745], ["O", 0.8507, 0.5427, 0.7656], ["O", 0.6677, 0.2424, 0.8675], ["O", 0.6927, 0.6997, 0.6799], ["O", 0.6641, 0.3304, 0.9643], ["O", 0.4916, 0.3326, 0.8418], ["Nd", 0.0921, 0.2262, 0.8905], ["O", 0.5004, 0.0006, 0.9643], ["Ge", 0.2605, 0.6576, 0.7284], ["Nd", 0.9873, 0.8012, 0.9273], ["O", 0.8571, 0.4894, 0.6995], ["O", 0.7053, 0.1614, 0.6828], ["O", 0.3917, 0.3671, 0.914], ["O", 0.2036, 0.1328, 0.7917], ["O", 0.8158, 0.152, 0.6308], ["Nd", 0.0587, 0.7063, 0.67], ["O", 0.9704, 0.9934, 0.9649], ["O", 0.0615, 0.2233, 0.702], ["O", 0.1714, 0.8393, 0.963], ["O", 0.5979, 0.4243, 0.7324], ["O", 0.1632, 0.3419, 0.9653], ["Nd", 0.4027, 0.8534, 0.9243], ["O", 0.482, 0.6816, 0.9139], ["O", 0.472, 0.9025, 0.868], ["O", 0.688, 0.6026, 0.9108], ["O", 0.5083, 0.5086, 0.6325], ["Ge", 0.4636, 0.4738, 0.8291], ["Nd", 0.1701, 0.1195, 0.6667], ["Ge", 0.1119, 0.0366, 0.7598], ["O", 0.1656, 0.501, 0.7055], ["Ge", 0.5201, 0.5502, 0.9265], ["O", 0.0003, 0.5102, 0.6347], ["Nd", 0.7685, 0.8823, 0.7163], ["Ge", 0.4049, 0.2553, 0.7309], ["O", 0.9764, 0.8663, 0.6819], ["Nd", 0.5958, 0.2979, 0.7923], ["Ge", 0.7697, 0.4338, 0.7326]]}, "structure_after_r2scan": {"lattice_angstrom": [[9.228, 5.328, 0.0], [-9.228, 5.328, 0.0], [0.0, 0.0, 45.927]], "sites_fractional": [["Si", 0.0024, 0.5073, 0.5995], ["Si", 0.1709, 0.8394, 0.5983], ["Si", 0.9991, 0.9994, 0.5962], ["Si", 0.1624, 0.3308, 0.6005], ["Si", 0.3314, 0.669, 0.5978], ["Si", 0.3371, 0.1719, 0.5989], ["Si", 0.502, 0.5033, 0.5979], ["Si", 0.6675, 0.8351, 0.5964], ["Si", 0.5069, 0.0032, 0.5986], ["Si", 0.6703, 0.3367, 0.5981], ["Si", 0.8364, 0.6723, 0.5982], ["Si", 0.8322, 0.1672, 0.596], ["C", 0.1653, 0.6686, 0.5833], ["C", 0.3377, 0.003, 0.5843], ["C", 0.1657, 0.1667, 0.5838], ["C", 0.3296, 0.4972, 0.5845], ["C", 0.4992, 0.8327, 0.5831], ["C", 0.5008, 0.3354, 0.5835], ["C", 0.6676, 0.6681, 0.5831], ["C", 0.8324, 0.0003, 0.5822], ["C", 0.6664, 0.1684, 0.5826], ["C", 0.8347, 0.5039, 0.584], ["C", 0.0011, 0.8337, 0.5827], ["C", 0.9991, 0.3362, 0.5843], ["Si", 0.1665, 0.6674, 0.5425], ["Si", 0.335, 0.0013, 0.5429], ["Si", 0.1674, 0.1676, 0.5427], ["Si", 0.3327, 0.4994, 0.543], ["Si", 0.5002, 0.8338, 0.5423], ["Si", 0.5007, 0.3341, 0.5426], ["Si", 0.6675, 0.6673, 0.5422], ["Si", 0.8335, 0.0003, 0.5417], ["Si", 0.6667, 0.1674, 0.5421], ["Si", 0.8345, 0.5015, 0.5427], ["Si", 0.0006, 0.8334, 0.5421], ["Si", 0.0009, 0.3349, 0.5428], ["C", 0.1667, 0.5, 0.5283], ["C", 0.3333, 0.8333, 0.5283], ["C", 0.1667, 1.0, 0.5283], ["C", 0.3333, 0.3333, 0.5283], ["C", 0.5, 0.6667, 0.5283], ["C", 0.5, 0.1667, 0.5283], ["C", 0.6667, 0.5, 0.5283], ["C", 0.8333, 0.8333, 0.5283], ["C", 0.6667, 1.0, 0.5283], ["C", 0.8333, 0.3333, 0.5283], ["C", 0.0, 0.6667, 0.5283], ["C", 0.0, 0.1667, 0.5283], ["Si", 0.1667, 0.5, 0.487], ["Si", 0.3333, 0.8333, 0.487], ["Si", 0.1667, 1.0, 0.487], ["Si", 0.3333, 0.3333, 0.487], ["Si", 0.5, 0.6667, 0.487], ["Si", 0.5, 0.1667, 0.487], ["Si", 0.6667, 0.5, 0.487], ["Si", 0.8333, 0.8333, 0.487], ["Si", 0.6667, 1.0, 0.487], ["Si", 0.8333, 0.3333, 0.487], ["Si", 0.0, 0.6667, 0.487], ["Si", 0.0, 0.1667, 0.487], ["C", 0.1667, 0.6667, 0.4733], ["C", 0.3333, 0.0, 0.4733], ["C", 0.1667, 0.1667, 0.4733], ["C", 0.3333, 0.5, 0.4733], ["C", 0.5, 0.8333, 0.4733], ["C", 0.5, 0.3333, 0.4733], ["C", 0.6667, 0.6667, 0.4733], ["C", 0.8333, 0.0, 0.4733], ["C", 0.6667, 0.1667, 0.4733], ["C", 0.8333, 0.5, 0.4733], ["C", 0.0, 0.8333, 0.4733], ["C", 0.0, 0.3333, 0.4733], ["Si", 0.1667, 0.6667, 0.4322], ["Si", 0.3333, 0.0, 0.4322], ["Si", 0.1667, 0.1667, 0.4322], ["Si", 0.3333, 0.5, 0.4322], ["Si", 0.5, 0.8333, 0.4322], ["Si", 0.5, 0.3333, 0.4322], ["Si", 0.6667, 0.6667, 0.4322], ["Si", 0.8333, 0.0, 0.4322], ["Si", 0.6667, 0.1667, 0.4322], ["Si", 0.8333, 0.5, 0.4322], ["Si", 0.0, 0.8333, 0.4322], ["Si", 0.0, 0.3333, 0.4322], ["C", 1.0, 0.5, 0.4186], ["C", 0.1667, 0.8333, 0.4186], ["C", 0.0, 0.0, 0.4186], ["C", 0.1667, 0.3333, 0.4186], ["C", 0.3333, 0.6667, 0.4186], ["C", 0.3333, 0.1667, 0.4186], ["C", 0.5, 0.5, 0.4186], ["C", 0.6667, 0.8333, 0.4186], ["C", 0.5, 1.0, 0.4186], ["C", 0.6667, 0.3333, 0.4186], ["C", 0.8333, 0.6667, 0.4186], ["C", 0.8333, 0.1667, 0.4186], ["Si", 1.0, 0.5, 0.3774], ["Si", 0.1667, 0.8333, 0.3774], ["Si", 0.0, 0.0, 0.3774], ["Si", 0.1667, 0.3333, 0.3774], ["Si", 0.3333, 0.6667, 0.3774], ["Si", 0.3333, 0.1667, 0.3774], ["Si", 0.5, 0.5, 0.3774], ["Si", 0.6667, 0.8333, 0.3774], ["Si", 0.5, 1.0, 0.3774], ["Si", 0.6667, 0.3333, 0.3774], ["Si", 0.8333, 0.6667, 0.3774], ["Si", 0.8333, 0.1667, 0.3774], ["C", 0.1667, 0.6667, 0.3637], ["C", 0.3333, 0.0, 0.3637], ["C", 0.1667, 0.1667, 0.3637], ["C", 0.3333, 0.5, 0.3637], ["C", 0.5, 0.8333, 0.3637], ["C", 0.5, 0.3333, 0.3637], ["C", 0.6667, 0.6667, 0.3637], ["C", 0.8333, 0.0, 0.3637], ["C", 0.6667, 0.1667, 0.3637], ["C", 0.8333, 0.5, 0.3637], ["C", 0.0, 0.8333, 0.3637], ["C", 0.0, 0.3333, 0.3637], ["H", 0.1667, 0.6667, 0.3404], ["H", 0.3333, 0.0, 0.3404], ["H", 0.1667, 0.1667, 0.3404], ["H", 0.3333, 0.5, 0.3404], ["H", 0.5, 0.8333, 0.3404], ["H", 0.5, 0.3333, 0.3404], ["H", 0.6667, 0.6667, 0.3404], ["H", 0.8333, 0.0, 0.3404], ["H", 0.6667, 0.1667, 0.3404], ["H", 0.8333, 0.5, 0.3404], ["H", 0.0, 0.8333, 0.3404], ["H", 0.0, 0.3333, 0.3404], ["Si", 0.9976, 0.4979, 0.0006], ["Si", 0.1682, 0.8355, 0.9981], ["Si", 0.9956, 0.9958, 0.9997], ["Si", 0.1667, 0.329, 0.0014], ["Si", 0.3302, 0.6634, 0.0005], ["Si", 0.334, 0.1653, 0.9999], ["Si", 0.5018, 0.5002, 0.9991], ["Si", 0.6669, 0.8304, 0.0002], ["Si", 0.5011, 0.9999, 0.9982], ["Si", 0.6662, 0.3314, 0.9978], ["Si", 0.836, 0.6667, 0.9984], ["Si", 0.8331, 0.1626, 0.9996], ["C", 0.1652, 0.6659, 0.0134], ["C", 0.3348, 0.9996, 0.0132], ["C", 0.165, 0.1626, 0.0133], ["C", 0.3336, 0.4982, 0.0136], ["C", 0.498, 0.83, 0.0127], ["C", 0.5001, 0.3328, 0.0128], ["C", 0.6671, 0.6646, 0.0133], ["C", 0.8312, 0.9977, 0.0142], ["C", 0.6677, 0.1653, 0.0128], ["C", 0.8318, 0.4976, 0.0129], ["C", 0.001, 0.8329, 0.0134], ["C", 0.9988, 0.3302, 0.0137], ["Si", 0.1664, 0.6672, 0.0545], ["Si", 0.3338, 0.0001, 0.0542], ["Si", 0.1663, 0.1656, 0.0546], ["Si", 0.3339, 0.5001, 0.0547], ["Si", 0.4995, 0.8329, 0.0543], ["Si", 0.5006, 0.3336, 0.0541], ["Si", 0.6671, 0.6664, 0.0543], ["Si", 0.833, 0.9997, 0.0548], ["Si", 0.667, 0.1668, 0.0541], ["Si", 0.833, 0.4998, 0.0542], ["Si", 0.0006, 0.8335, 0.0542], ["Si", 0.9993, 0.3326, 0.0548], ["C", 0.1667, 0.5, 0.0684], ["C", 0.3333, 0.8333, 0.0684], ["C", 0.1667, 1.0, 0.0684], ["C", 0.3333, 0.3333, 0.0684], ["C", 0.5, 0.6667, 0.0684], ["C", 0.5, 0.1667, 0.0684], ["C", 0.6667, 0.5, 0.0684], ["C", 0.8333, 0.8333, 0.0684], ["C", 0.6667, 1.0, 0.0684], ["C", 0.8333, 0.3333, 0.0684], ["C", 0.0, 0.6667, 0.0684], ["C", 0.0, 0.1667, 0.0684], ["Si", 0.1667, 0.5, 0.1096], ["Si", 0.3333, 0.8333, 0.1096], ["Si", 0.1667, 1.0, 0.1096], ["Si", 0.3333, 0.3333, 0.1096], ["Si", 0.5, 0.6667, 0.1096], ["Si", 0.5, 0.1667, 0.1096], ["Si", 0.6667, 0.5, 0.1096], ["Si", 0.8333, 0.8333, 0.1096], ["Si", 0.6667, 1.0, 0.1096], ["Si", 0.8333, 0.3333, 0.1096], ["Si", 0.0, 0.6667, 0.1096], ["Si", 0.0, 0.1667, 0.1096], ["C", 0.1667, 0.6667, 0.1234], ["C", 0.3333, 0.0, 0.1234], ["C", 0.1667, 0.1667, 0.1234], ["C", 0.3333, 0.5, 0.1234], ["C", 0.5, 0.8333, 0.1234], ["C", 0.5, 0.3333, 0.1234], ["C", 0.6667, 0.6667, 0.1234], ["C", 0.8333, 0.0, 0.1234], ["C", 0.6667, 0.1667, 0.1234], ["C", 0.8333, 0.5, 0.1234], ["C", 0.0, 0.8333, 0.1234], ["C", 0.0, 0.3333, 0.1234], ["Si", 0.1667, 0.6667, 0.1645], ["Si", 0.3333, 0.0, 0.1645], ["Si", 0.1667, 0.1667, 0.1645], ["Si", 0.3333, 0.5, 0.1645], ["Si", 0.5, 0.8333, 0.1645], ["Si", 0.5, 0.3333, 0.1645], ["Si", 0.6667, 0.6667, 0.1645], ["Si", 0.8333, 0.0, 0.1645], ["Si", 0.6667, 0.1667, 0.1645], ["Si", 0.8333, 0.5, 0.1645], ["Si", 0.0, 0.8333, 0.1645], ["Si", 0.0, 0.3333, 0.1645], ["C", 1.0, 0.5, 0.1781], ["C", 0.1667, 0.8333, 0.1781], ["C", 0.0, 0.0, 0.1781], ["C", 0.1667, 0.3333, 0.1781], ["C", 0.3333, 0.6667, 0.1781], ["C", 0.3333, 0.1667, 0.1781], ["C", 0.5, 0.5, 0.1781], ["C", 0.6667, 0.8333, 0.1781], ["C", 0.5, 1.0, 0.1781], ["C", 0.6667, 0.3333, 0.1781], ["C", 0.8333, 0.6667, 0.1781], ["C", 0.8333, 0.1667, 0.1781], ["Si", 1.0, 0.5, 0.2193], ["Si", 0.1667, 0.8333, 0.2193], ["Si", 0.0, 0.0, 0.2193], ["Si", 0.1667, 0.3333, 0.2193], ["Si", 0.3333, 0.6667, 0.2193], ["Si", 0.3333, 0.1667, 0.2193], ["Si", 0.5, 0.5, 0.2193], ["Si", 0.6667, 0.8333, 0.2193], ["Si", 0.5, 1.0, 0.2193], ["Si", 0.6667, 0.3333, 0.2193], ["Si", 0.8333, 0.6667, 0.2193], ["Si", 0.8333, 0.1667, 0.2193], ["C", 0.1667, 0.6667, 0.233], ["C", 0.3333, 0.0, 0.233], ["C", 0.1667, 0.1667, 0.233], ["C", 0.3333, 0.5, 0.233], ["C", 0.5, 0.8333, 0.233], ["C", 0.5, 0.3333, 0.233], ["C", 0.6667, 0.6667, 0.233], ["C", 0.8333, 0.0, 0.233], ["C", 0.6667, 0.1667, 0.233], ["C", 0.8333, 0.5, 0.233], ["C", 0.0, 0.8333, 0.233], ["C", 0.0, 0.3333, 0.233], ["H", 0.1667, 0.6667, 0.2563], ["H", 0.3333, 0.0, 0.2563], ["H", 0.1667, 0.1667, 0.2563], ["H", 0.3333, 0.5, 0.2563], ["H", 0.5, 0.8333, 0.2563], ["H", 0.5, 0.3333, 0.2563], ["H", 0.6667, 0.6667, 0.2563], ["H", 0.8333, 0.0, 0.2563], ["H", 0.6667, 0.1667, 0.2563], ["H", 0.8333, 0.5, 0.2563], ["H", 0.0, 0.8333, 0.2563], ["H", 0.0, 0.3333, 0.2563], ["Nd", 0.6911, 0.8009, 0.8817], ["Ge", 0.1558, 0.4813, 0.951], ["O", 0.6787, 0.3405, 0.6327], ["O", 0.471, 0.1246, 0.9116], ["O", 0.3109, 0.6453, 0.9634], ["O", 0.5575, 0.8889, 0.684], ["O", 0.455, 0.1734, 0.7536], ["O", 0.3217, 0.6682, 0.6324], ["O", 0.844, 0.6712, 0.9638], ["O", 0.4507, 0.2151, 0.6946], ["O", 0.3007, 0.4192, 0.8166], ["Ge", 0.9703, 0.7576, 0.8378], ["O", 0.1333, 0.435, 0.9143], ["Nd", 0.5146, 0.0481, 0.7143], ["O", 0.9176, 0.1937, 0.8701], ["O", 0.2721, 0.8208, 0.7126], ["Ge", 0.8102, 0.9812, 0.944], ["O", 0.6787, 0.9846, 0.9172], ["O", 0.9488, 0.0514, 0.7492], ["O", 0.8907, 0.8048, 0.8093], ["O", 0.4977, 0.5049, 0.9637], ["O", 0.8952, 0.762, 0.8714], ["Nd", 0.4717, 0.6106, 0.7744], ["O", 0.4197, 0.7442, 0.8137], ["O", 0.8329, 0.9979, 0.6735], ["O", 0.466, 0.7061, 0.7288], ["O", 0.9855, 0.9853, 0.6314], ["Ge", 0.4929, 0.8988, 0.8354], ["O", 0.3624, 0.4076, 0.6842], ["O", 0.4703, 0.0372, 0.8199], ["Ge", 0.6782, 0.0188, 0.657], ["O", 0.5802, 0.5877, 0.8514], ["O", 0.0471, 0.8651, 0.7568], ["O", 0.1975, 0.0508, 0.908], ["O", 0.1365, 0.5219, 0.8587], ["O", 0.1362, 0.309, 0.6355], ["O", 0.7604, 0.3115, 0.7495], ["O", 0.8972, 0.9547, 0.9126], ["Nd", 0.7171, 0.225, 0.9253], ["Nd", 0.6093, 0.4314, 0.6687], ["Ge", 0.0758, 0.542, 0.8919], ["O", 0.839, 0.6866, 0.6342], ["O", 0.181, 0.1624, 0.849], ["Nd", 0.4574, 0.6529, 0.6666], ["O", 0.1705, 0.8447, 0.6331], ["Ge", 0.1329, 0.2214, 0.8151], ["O", 0.6594, 0.0126, 0.7474], ["O", 0.6738, 0.8395, 0.6325], ["O", 0.1591, 0.8361, 0.8353], ["O", 0.9117, 0.5713, 0.8326], ["Ge", 0.8409, 0.8397, 0.6567], ["Nd", 0.727, 0.4743, 0.8684], ["O", 0.8369, 0.1494, 0.9626], ["Nd", 0.944, 0.3263, 0.6677], ["Ge", 0.3536, 0.1714, 0.9281], ["O", 0.7876, 0.2316, 0.8135], ["Ge", 0.2388, 0.3949, 0.7104], ["O", 0.3358, 0.18, 0.6336], ["O", 0.6819, 0.9675, 0.8429], ["O", 0.7192, 0.7434, 0.7605], ["O", 0.0051, 0.4874, 0.9644], ["Nd", 0.8555, 0.1803, 0.7688], ["O", 0.3361, 0.3929, 0.7421], ["O", 0.5303, 0.0009, 0.6334], ["Ge", 0.7722, 0.1652, 0.8493], ["O", 0.1602, 0.7119, 0.9086], ["Nd", 0.1606, 0.625, 0.8161], ["O", 0.2298, 0.6105, 0.7648], ["Nd", 0.3416, 0.0597, 0.8603], ["O", 0.8914, 0.4618, 0.9004], ["O", 0.2196, 0.1276, 0.7239], ["O", 0.3232, 0.1673, 0.9646], ["O", 0.5569, 0.4648, 0.795], ["O", 0.6727, 0.8351, 0.9644], ["Ge", 0.8761, 0.749, 0.7726], ["O", 0.866, 0.5835, 0.7631], ["O", 0.6724, 0.2224, 0.8699], ["O", 0.6958, 0.7013, 0.6802], ["O", 0.6641, 0.3245, 0.9629], ["O", 0.4945, 0.3011, 0.8422], ["Nd", 0.1007, 0.1977, 0.8927], ["O", 0.5057, 0.9986, 0.9633], ["Ge", 0.2902, 0.6869, 0.7303], ["Nd", 0.9994, 0.7984, 0.9286], ["O", 0.864, 0.5031, 0.6981], ["O", 0.7117, 0.1673, 0.6818], ["O", 0.383, 0.3431, 0.9137], ["O", 0.2024, 0.1406, 0.7878], ["O", 0.8218, 0.1557, 0.6313], ["Nd", 0.0753, 0.7176, 0.6726], ["O", 0.9733, 0.9901, 0.9642], ["O", 0.0687, 0.2586, 0.7006], ["O", 0.1734, 0.8406, 0.9631], ["O", 0.6054, 0.4471, 0.7264], ["O", 0.1661, 0.3349, 0.9652], ["Nd", 0.4136, 0.8425, 0.9247], ["O", 0.4815, 0.6617, 0.9125], ["O", 0.4197, 0.8797, 0.8704], ["O", 0.6801, 0.5794, 0.909], ["O", 0.5097, 0.5133, 0.6329], ["Ge", 0.4684, 0.4429, 0.8292], ["Nd", 0.166, 0.1322, 0.6678], ["Ge", 0.1125, 0.0536, 0.7554], ["O", 0.2084, 0.5447, 0.7029], ["Ge", 0.5151, 0.5271, 0.9261], ["O", 0.0035, 0.5159, 0.6351], ["Nd", 0.7336, 0.8798, 0.7192], ["Ge", 0.4169, 0.2753, 0.7287], ["O", 0.9936, 0.8728, 0.6805], ["Nd", 0.5854, 0.2572, 0.7943], ["Ge", 0.7792, 0.4669, 0.7328]]}, "definitions": "The barrier for holes is the channel's valence edge less the insulator's, and that for electrons is the insulator's conduction edge less the channel's. By our own rule, the glass's valence edge passes over one filled level for every 20 anions, which in oxides usually puts it 0.2 to 0.7 eV under the highest, and with nitrogen can put it further. Its conduction edge passes over up to as many empty levels that are spread over fewer than ten atoms.", "notes_on_the_results": {"why_null": "Most of this design's stacks have no gap, so charge can cross their interfaces and pin the line-up. The mean barriers are left null, as are those of each stack with no gap."}, "run_times": ["r²SCAN and HSE06 on the channel's crystal in our DFT code (8 atoms): 8 s on 16 vCPUs (Intel Xeon).", "melt, quench and vibrations of the glass with PET-MAD, 6 runs (99 atoms): 1,148 to 1,833 s each on 4 vCPUs (AMD EPYC, Intel Xeon).", "r²SCAN relaxation of the glass in our DFT code, 6 runs (99 atoms): 255 to 538 s each on 16 vCPUs (AMD EPYC).", "levels of the glass in our DFT code, once with HSE06 and twice with dielectric-dependent PBE0, 6 runs (99 atoms): 263 to 742 s each on 16 vCPUs (AMD EPYC, Intel Xeon).", "melt and quench of the insulator on the channel with PET-MAD, 10 runs (279 atoms): 1,009 to 1,935 s each on 16 vCPUs (AMD EPYC).", "r²SCAN relaxation of the stack in our DFT code, 10 runs (375 atoms): 256 to 653 s each on 16 vCPUs (AMD EPYC, Intel Xeon)."]}